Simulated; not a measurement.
{"property": "adsorption energy", "adsorbate": "BCl3", "adsorbate_name": "boron trichloride", "adsorbate_formula": "BCl3", "surface": "bare Mo(110)", "series": ["Adsorption of chlorinating gases on bare Mo(110), changing the gas", "Adsorption of compounds of B on bare Mo(110), changing the ligands", "Adsorption of the compounds MCl3 on bare Mo(110), changing the central atom M", "Adsorption of BCl3 on the close-packed faces of bare metals, changing the metal", "Adsorption of BCl3 on the metals, nitrides and oxides that meet in selective deposition, changing the surface"], "definition": "The energy of the slab with one adsorbate, less those of the relaxed clean slab and the free adsorbate, so that a negative one means binding. It has no zero-point, thermal or spin–orbit term.", "method": "Plane-wave PAW DFT, with a dipole correction and Gaussian smearing of 0.2 eV, extrapolated to none. r²SCAN+rVV10 relaxed the slabs at a cutoff of 570 eV with a Γ-centred 3×3 mesh. rev-vdW-DF2 and vdW-DF2 each relaxed the lowest structure and its references again, with no search of its own (so a looser form may be lower in it) and with the slab scaled to its own lattice, at 510 eV (570 for vdW-DF2). The free adsorbate is in a box, at Γ with 0.01 eV of smearing. The DFT code's cutoffs are the middle of a smooth edge, and its single points have its search for lower electronic states. The slab's runs have no spin.", "slab": "The slab was cut from the bulk crystal, with 4 atomic layers. The lowest 2 are held at the bulk's places. Its cell has 64 Mo, and one adsorbate on one side, which is 0.89 per nm².", "search": "The learned potential PET-MAD with D3 and another learned potential proposed poses from 208 starts and 60 further moves. DFT took a few steps in 12 trials, and went on to relax 2. The search was for the whole molecule, and didn't look for its reactions, whose products may lie much lower. Starts were put in contact, so a barrier may lie between the gas and a structure here.", "known_errors": "Against 16 measured energies of NH₃ and small organic molecules on Cu, Ag, Au and Pt, r²SCAN+rVV10 failed our check. It missed them by 0.22 eV on average (31% of their mean), always binding too strongly, and changes between like cases by 0.22 eV (42%). The other methods' errors in the energies were 11% in rev-vdW-DF2, 34% in vdW-DF2 and 55% in RPBE (4 cases). None of those adsorbates had B or Cl. Against the RPA on its own structures, on Cu, Ru, Mo and TiN, r²SCAN+rVV10 bound molecules more strongly by 0.42 eV on average (44%, in 38 cases), and atoms and radicals by 0.45 eV (12%, in 17). rev-vdW-DF2 did so by 21% and 13%. In 70 random cases, two searches that were at least as thorough as this one differed by over 0.05 eV in five (by up to 1.2 eV, or about 50%), and in a sixth only one of them found a minimum with the molecule whole. So a lower structure is missed in a few per cent or more. In 25 cases, 1.3 to 2 times the area moved the energy by 0.02 eV on average (1%), and 0.19 at most. On ten metallic faces two more held layers moved CO's and O's energies by 0.06 eV on average (2%), and by 0.13 at most.", "adsorption_energy_eV": {"r²SCAN+rVV10": -2.37, "rev-vdW-DF2": -2.15, "vdW-DF2": -1.23}, "agreement": "The 3 functionals agree on the sign. They span 1.14 eV, or 48% of r²SCAN+rVV10's value.", "lower_product_from_another_start": {"about": "So in r²SCAN+rVV10 the whole adsorbate is at best metastable. The barrier to this wasn't calculated and may be high, and other products may lie lower.", "binding": "It is split into BCl (bonded to the surface's Mo) and 2 × Cl (bonded to the surface's Mo). Within the adsorbate 2 B–Cl bonds opened.", "energy_from_the_same_zero_eV": {"r²SCAN+rVV10": -4.83, "rev-vdW-DF2": -4.41, "vdW-DF2": -3.45}}, "log10_of_the_desorption_rate_per_s": {"about": "Only an estimate, which takes the binding energy for the barrier. Its prefactor of 1e16 per second is assumed, and could be off by two or three powers of ten. Each 0.1 eV of error in the energy is about another, and r²SCAN+rVV10 mostly binds too strongly, so the true rate is probably higher, and may lie outside the range. A reaction may come first.", "150 °C": {"r²SCAN+rVV10": -12, "range_over_the_functionals": [-12, 1]}, "300 °C": {"r²SCAN+rVV10": -5, "range_over_the_functionals": [-5, 5]}}, "in_r²SCAN+rVV10": {"geometry": {"about": "A bond here is a distance within 0.4 Å of the sum of two covalent radii, or 0.3 Å with H.", "binding": "Its B is bonded to 3 Mo of the surface; 3 of its Cl are each bonded to 1 Mo of the surface.", "bonds_to_the_surface": {"adsorbate B (which had bonds to 3 Cl) to surface Mo": {"ang": [2.36, 2.6, 2.6], "bond_index_ICOBI": [0.4, 0.23, 0.23]}, "adsorbate Cl (which had bonds to 1 B) to surface Mo": {"ang": [2.55, 2.55, 2.58], "bond_index_ICOBI": [0.28, 0.28, 0.25]}}, "height_of_its_lowest_B_over_the_outermost_Mo_ang": 1.97, "its_most_changed_bonds_free_and_adsorbed_ang": {"B–Cl": [[1.739, 1.892], [1.739, 1.884], [1.739, 1.883]]}, "angles_free_and_adsorbed_deg": {"at its bonded B": [[120.0, 120.0, 120.0], [107.7, 108.9, 109.0]]}, "largest_move_in_the_slab_but_for_H_ang": {"Mo": 0.1}, "shortest_distance_to_its_periodic_images_ang": 7.84}, "parts_of_the_energy_eV": {"straining_the_slab": 0.16, "straining_the_adsorbate": 1.93, "joining_the_two_in_those_shapes": -4.47}, "rVV10's_term_within_the_whole_eV": -0.5, "bader_charges_e": {"net_on_the_adsorbate's_atoms": -0.94, "at_its_closest_bonds_before_and_after": {"adsorbate Cl (which had bonds to 1 B)": [-0.71, -0.68], "adsorbate B (which had bonds to 3 Cl)": [2.12, 1.1], "surface Mo": [-0.07, 0.23]}}, "dipole_of_the_free_adsorbate_debye": 0.0, "work_function_clean_and_covered_eV": [4.74, 4.48], "d_band_centre_of_the_clean_site_from_the_fermi_level_eV": {"Mo": -0.22}, "vibrations": {"about": "Harmonic and unscaled. The slab is fixed but for atoms bonded to the adsorbate (unless 6.5 or more times as heavy as their partner), so some modes are partly the slab's. The zero-point change is with all of it fixed. The adsorbed list has only modes with over 12% of their kinetic energy on the adsorbate. Modes against the surface are rough, and those under 100 cm⁻¹ aren't listed.", "free_per_cm": [956, 953, 471, 455, 254, 254], "adsorbed_per_cm": [588, 575, 477, 326, 240, 212, 211, 207, 204, 178, 161, 148, 136, 128, 127, 118], "change_of_zero_point_energy_on_adsorption_eV": -0.01}, "structure": {"about": "In Å, from the slab's nearest atom, with z along the outward normal.", "cell_ang": [[10.891, 0.0, 0.0], [-3.63, 10.268, 0.0], [0.0, 0.0, 28.0]], "adsorbate": ["B 1.13 -0.80 1.91", "Cl 2.74 -0.07 2.58", "Cl 0.98 -2.56 2.58", "Cl -0.32 0.23 2.55"], "nearest_atoms_of_the_slab": ["Mo 0.00 0.00 0.00", "Mo 2.73 0.03 0.04", "Mo 0.88 -2.58 0.04", "Mo -2.76 0.01 -0.08", "Mo -0.93 2.59 -0.08", "Mo 3.65 -2.58 -0.09", "Mo 1.80 -5.14 -0.07", "Mo 5.45 0.01 -0.08", "Mo 1.80 2.61 -0.08", "Mo -1.86 -2.57 -0.08"]}}, "as_the_other_functionals_relaxed_it": {"rev-vdW-DF2": {"lattice_longer_by_percent": 0.1, "binding": "3 of its Cl are each bonded to 1 Mo of the surface; its B is bonded to 3 Mo of the surface.", "bond_from_its_Cl_to_Mo_ang": 2.55}, "vdW-DF2": {"lattice_longer_by_percent": 2.7, "bond_from_its_B_to_Mo_ang": 2.41}}, "orbital_levels_from_the_vacuum_eV": {"about": "An empty level within 1.2 eV of the vacuum is left out.", "r²SCAN+rVV10": {"free_adsorbate": {"highest_filled": -8.0, "lowest_empty": -2.4}}}, "runs_below": "They are those on the slab with its adsorbate, and any that ran out of memory. The references' had like inputs, and are left out with their warnings. The first steps were stopped after six on purpose, which the DFT code can call a failure.", "run_times": ["relaxations with a learned potential, and not DFT, 2 runs (68 atoms): 1 to 17 s each on one shared H100.", "anneals by molecular dynamics, and relaxations with a learned potential, and not DFT (68 atoms): 24 s on one shared H100.", "search for poses with the learned potential PET-MAD-S 1.6.0 and D3 (68 atoms): 462 s on 16 vCPUs (AMD EPYC).", "r²SCAN+rVV10 first steps from several poses in the DFT code, 4 runs (68 atoms): 485 to 1,079 s each on 8 vCPUs (AMD EPYC).", "r²SCAN+rVV10 relaxation (68 atoms): 353 s on 8 vCPUs (AMD EPYC).", "r²SCAN+rVV10 forces at displaced structures, for vibrations, in the DFT code (68 atoms): 4,653 s on 8 vCPUs (AMD EPYC).", "run in the DFT code that needed more memory, 2 runs: 310 to 338 s each on 8 vCPUs (AMD EPYC).", "r²SCAN+rVV10 single point (68 atoms): 338 s on 16 vCPUs (AMD EPYC).", "r²SCAN+rVV10 single point (68 atoms): 259 s on 8 vCPUs (AMD EPYC).", "rev-vdW-DF2 relaxation, 2 runs (68 atoms): 172 to 173 s each on 8 vCPUs (AMD EPYC).", "rev-vdW-DF2 single point, 2 runs (68 atoms): 69 to 90 s each on 8 vCPUs (AMD EPYC).", "vdW-DF2 relaxation, 2 runs (68 atoms): 263 to 272 s each on 8 vCPUs (AMD EPYC).", "vdW-DF2 single point, 2 runs (68 atoms): 46 to 71 s each on 16 vCPUs (AMD EPYC)."]}